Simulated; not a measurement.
{"formula": "Mg2TeSe", "space_group": "R-3m", "property": "Bader charges", "method": {"name": "r²SCAN, with Bader's analysis of the density", "program": "our DFT code", "known_error": "In our tests on over 100 crystals, our DFT code's and VASP's mean charges of an element differed by 0.01 e in the median, and by about 0.3 e at most, in perchlorates, where our DFT code's match a calculation with all the electrons."}, "notes": ["A Bader charge is not an oxidation state: in a salt it's usually smaller, and in an alloy it also counts how the atoms share the space.", "Our own script averages the atoms' charges, and gives any maximum of the density on a bond between two like atoms of a non-metal or metalloid to those atoms.", "The values leave out spin–orbit coupling.", "The remaining notes are on the crystal's structure and ground state.", "With spin–orbit coupling a gap in r²SCAN is usually too narrow, so it needn't be nearer the real one than the gap without."], "caution": "The crystal's structure or ground state is in some doubt; see the notes after the results.", "structure": {"cell": {"a": 4.042, "c": 19.822}, "sites": [["Mg", "6c", 0, 0, 0.2445], ["Te", "3a", 0, 0, 0], ["Se", "3b", 0, 0, 0.5]], "relaxed_in": "r²SCAN", "starting_structure": "a calculated one from the Alexandria database"}, "values": {"mean_charges_e": {"Mg": 1.67, "Te": -1.64, "Se": -1.7}, "mean_basin_volumes_Å3": {"Mg": 6.5, "Te": 43.0, "Se": 37.5}}, "ground_state": {"method": "r²SCAN", "program": "our DFT code", "energy_above_hull_meV_per_atom": 76, "magnetic_order": "none"}, "notes_on_the_results": {"notes": ["The remaining notes are on the crystal's structure and ground state.", "Another structure of this formula, one from Alexandria in space group I-42d, lies 62 meV per atom below the crystal.", "Without spin–orbit coupling, a narrow gap in r²SCAN of a compound of Sb, Te, Hg or Tl can be too wide as well as too narrow."]}, "run_times": {"this_property": ["Our DFT code, r²SCAN single point with Bader charges (4 atoms, 500 k-points): 7 s on 4 vCPUs (AMD EPYC)."]}}